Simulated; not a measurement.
{"formula": "Fe3Ge4", "space_group": "C2/m", "property": "surface energy and work function", "of": {"face": "(0 1 0)", "termination": "Fe3Ge4, with Fe3Ge4 at 1.92 Å beneath it as cut"}, "method": {"name": "r²SCAN on a slab", "program": "dft", "known_error": "In our r²SCAN tests on four faces of Fe and Ni, work functions were 0.25 to 1.0 eV too low, and Fe's mean surface energy matched measurement; other magnets' are untested."}, "notes": ["The slab was started in the crystal's magnetic order, and no other was tried at the face.", "The surface stress is rough: in our test on one face of a metal, it went from 0.8 to 1.9 N/m with the mesh and the thickness.", "The moments are sizes, for each element's outermost atoms, however deep those lie. Each is within a sphere whose radius is about 0.4 of its atom's shortest bond, so a change in that bond at the face changes the value by that alone.", "The cut breaks 22.1 Fe–Ge (2.47 to 2.63 Å), 3.7 Fe–Fe (2.41 Å) and 3.7 Ge–Ge (2.74 Å) bonds per nm², for the two new faces together.", "The slab is bare and stoichiometric. A learned potential (PET-OMat) chose its cut and starting positions, from which r²SCAN relaxed it. A reconstruction may have been missed, and no other thickness was tried.", "The remaining notes are on the crystal's structure and ground state.", "r²SCAN puts the magnetic metals Cr, Fe and Co too low in energy beside many of their compounds, so one that has been made can seem unstable, most of all where that element is among its competing phases.", "r²SCAN can give a metal moments that are too large, or that the real one lacks, and can choose the wrong order."], "values": {"surface_energy_J_per_m2": 1.42, "work_function_eV": 4.53, "tensile_surface_stress_averaged_over_directions_N_per_m": 1.2, "outer_atoms_move_out_from_slab_middle_A": {"Fe": -0.04, "Ge": 0.04}, "moment_within_spheres_of_topmost_atoms_μB": {"Fe": 2.69}, "their_moment_within_spheres_in_the_crystal_μB": {"Fe": 2.36}}, "structure": {"cell": {"a": 11.506, "b": 3.838, "c": 4.908, "beta": 105.96}, "sites": [["Fe", "2a", 0, 0, 0], ["Fe", "4i", 0.2091, 0, 0.3562], ["Ge", "4i", 0.1786, 0, 0.8362], ["Ge", "4i", 0.4388, 0, 0.675]], "relaxed_in": "r²SCAN", "starting_structure": "a guess, made by putting other elements into a known structure and scaling its cell", "slab": {"atoms": 84, "thickness_A": 11.5, "surface_cell": {"a": 9.82, "b": 11.51, "gamma": 106.0}}}, "ground_state": {"method": "r²SCAN", "program": "dft", "energy_above_hull_meV_per_atom": 89, "magnetic_order": "antiferromagnetic"}, "run_times": {"this_property": ["The learned potential PET-OMat, first guess at the structure, which DFT may not use (14 atoms): 7 s on 4 vCPUs (AMD EPYC).", "The learned potential PET-OMat, screening and relaxations of candidate slabs, 3 runs (at most 96 atoms): from 31 s (1 face) to 5.3 min (17 faces) on 16 vCPUs (AMD EPYC), summing to 7.0 min.", "r²SCAN relaxation in a fixed cell, 3 runs (spin-polarised, cell with vacuum): from 3.8 min (28 atoms, 60 k-points, 6 steps) to 7.2 min (84 atoms, 18 k-points, 6 steps) on 16 vCPUs (Intel Xeon), summing to 15 min.", "r²SCAN single point, 6 runs (spin-polarised): from 90 s (14 atoms, 1,080 k-points) to 7.8 min (84 atoms, 36 k-points, cell with vacuum) on 16 vCPUs (Intel Xeon), summing to 26 min.", "Together these used 13 vCPU-hours.", "These runs were for 3 cuts of its faces together."]}}